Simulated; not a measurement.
{"formula": "Ga2O3", "space_group": "C2/m", "property": "relaxed structure and ground state", "method": {"name": "PBE", "program": "VASP 6.6.1", "in_general": "The crystal is relaxed with density functional theory in VASP, a plane-wave PAW code, using PBE, a GGA functional, with spin. DFT starts from a learned potential's guess (PET-MAD or PET-OMat) where that lies near the starting structure, and from the starting structure too where the guess goes far. A few collinear magnetic orders are tried wherever a moment survives, and the relaxation keeps the starting symmetry unless such an order lowers it. All this is at 0 K, for perfectly ordered crystals, without zero-point energy, spin–orbit coupling, a Hubbard U or long-range dispersion forces. VASP gives the energies, forces and stresses, and our own optimiser moves the atoms and the cell, with the stress corrected for the finite cutoff."}, "structure": {"cell": {"a": 12.464, "b": 3.087, "c": 5.882, "beta": 103.69}, "sites": [["Ga", "4i", 0.0899, 0, 0.2947], ["Ga", "4i", 0.3415, 0, 0.186], ["O", "4i", 0.1637, 0, 0.6091], ["O", "4i", 0.1737, 0, 0.0641], ["O", "4i", 0.4961, 0, 0.7566]], "relaxed_in": "PBE", "starting_structure": "a measured one from the Crystallography Open Database", "before_relaxation": {"space_group": "C2/m", "cell": {"a": 12.214, "b": 3.037, "c": 5.798, "beta": 103.83}, "sites": [["Ga", "4i", 0.0905, 0, 0.2946], ["Ga", "4i", 0.3413, 0, 0.186], ["O", "4i", 0.1645, 0, 0.6098], ["O", "4i", 0.1733, 0, 0.0632], ["O", "4i", 0.4959, 0, 0.7566]]}}, "values": {"volume_Å3_per_atom": 10.99, "density_g_per_cm3": 5.66, "formation_energy_eV_per_atom": -1.812, "band_gap_eV": 1.98, "least_direct_gap_eV": 2.0, "magnetic_order": "none"}, "measured": ["Measured at 273 K: a = 12.214 Å, b = 3.037 Å, c = 5.798 Å and β = 103.83° (Åhman et al., Acta Crystallographica C, 1996; COD 2004987). The relaxed volume is 5.3% larger. In the measured cell, the relaxed fractional coordinates put every atom within 0.01 Å of its measured place."], "notes_on_the_results": {"notes": ["Relaxed Ga₂O₃: space group C2/m, 10 atoms in the primitive cell, 10.99 Å³ per atom, 5.66 g/cm³", "Neighbours: Ga1 has 4 O (3 at 1.86 and 1 at 1.90 Å) [GaO₄ tetrahedron, angles 106 to 119°]. Ga2 has 6 O (3 at 1.97, 1 at 2.04 and 2 at 2.11 Å) [GaO₆ octahedron, angles 81 to 103°]. O1 has 3 Ga (1 at 1.86 and 2 at 1.97 Å). O2 has 4 Ga (1 at 1.90, 1 at 2.04 and 2 at 2.11 Å). O3 has 3 Ga (2 at 1.86 and 1 at 1.97 Å). The shortest Ga–Ga distance is 3.09 Å.", "Formation energy: −1.812 eV per atom, from α-Ga (space group Cmce) and O₂ molecules.", "Magnetism: no moments survive from a start with parallel spins.", "Band gap (PBE): 1.98 eV, indirect, from a point near k = (1, 0.1, −0.5) to Γ. The least direct gap is 2.00 eV, at Γ. Here k is in the reciprocal axes of the conventional cell."]}, "run_times": {"this_calculation": ["VASP, PBE single point, 2 runs (10 atoms): 28 s (200 k-points) and 32 s (60 k-points, spin-polarised, light settings) on 16 vCPUs (AMD EPYC).", "The learned potential PET-OMat, finite-difference Hessian to precondition DFT's relaxation (10 atoms): 11 s on 4 vCPUs (AMD EPYC).", "VASP, PBE relaxation (10 atoms, 60 k-points, 3 steps): 42 s on 16 vCPUs (AMD EPYC).", "VASP, PBE single point with band energies (10 atoms, 96 k-points, bands at 227 k-points): 71 s on 16 vCPUs (AMD EPYC).", "Together these used 47 vCPU-minutes."]}}